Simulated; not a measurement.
{"formula": "Pd2RhS2", "space_group": "Ibam", "property": "Bader charges", "method": {"name": "r²SCAN, with Bader's analysis of the density", "program": "our DFT code", "known_error": "In our tests on over 100 crystals, our DFT code's and VASP's mean charges of an element differed by 0.01 e in the median, and by about 0.3 e at most, in perchlorates, where our DFT code's match a calculation with all the electrons."}, "notes": ["A Bader charge is not an oxidation state: in a salt it's usually smaller, and in an alloy it also counts how the atoms share the space.", "Our own script averages the atoms' charges, and gives any maximum of the density on a bond between two like atoms of a non-metal or metalloid to those atoms.", "Electrons between the atoms, as in an electride, count as an atom's unless the density has a maximum there."], "structure": {"cell": {"a": 5.904, "b": 10.013, "c": 5.241}, "sites": [["Pd", "8j", 0.1116, 0.3792, 0], ["Rh", "4a", 0, 0, 0.25], ["S", "8j", 0.22, 0.1431, 0]], "relaxed_in": "r²SCAN", "starting_structure": "a calculated one from the Alexandria database"}, "values": {"mean_charges_e": {"Pd": 0.23, "Rh": 0.27, "S": -0.36}, "mean_basin_volumes_Å3": {"Pd": 15.8, "Rh": 14.0, "S": 15.9}}, "ground_state": {"method": "r²SCAN", "program": "our DFT code", "energy_above_hull_meV_per_atom": 120, "magnetic_order": "none"}, "run_times": {"this_property": ["Our DFT code, r²SCAN single point with Bader charges (10 atoms, 600 k-points): 50 s on 4 vCPUs (Intel Xeon)."]}}